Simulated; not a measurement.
{"formula": "Na3Gd(BO3)2", "space_group": "P2_1/c", "property": "Bader charges", "method": {"name": "r²SCAN, with Bader's analysis of the density", "program": "our DFT code", "known_error": "In our tests on over 100 crystals, our DFT code's and VASP's mean charges of an element differed by 0.01 e in the median, and by about 0.3 e at most, in perchlorates, where our DFT code's match a calculation with all the electrons."}, "notes": ["A Bader charge is not an oxidation state: in a salt it's usually smaller, and in an alloy it also counts how the atoms share the space.", "Our own script averages the atoms' charges, and gives any maximum of the density on a bond between two like atoms of a non-metal or metalloid to those atoms.", "The remaining notes are on the crystal's structure and ground state.", "The gap in r²SCAN is typically 20 to 30% too narrow, by our tests.", "r²SCAN can choose the wrong magnetic order, or give one to a crystal that really has none."], "caution": "The crystal's structure or ground state is in some doubt; see the notes after the results.", "structure": {"cell": {"a": 6.509, "b": 8.681, "c": 11.936, "beta": 122.56}, "sites": [["Na", "4e", 0.0779, 0.1846, 0.1034], ["Na", "4e", 0.0845, 0.0575, 0.3903], ["Na", "4e", 0.3284, 0.7332, 0.8453], ["Gd", "4e", 0.489, 0.6153, 0.6454], ["B", "4e", 0.0825, 0.1017, 0.8631], ["B", "4e", 0.3698, 0.5696, 0.1276], ["O", "4e", 0.1184, 0.6044, 0.629], ["O", "4e", 0.1247, 0.2165, 0.7978], ["O", "4e", 0.2511, 0.5187, 0.4157], ["O", "4e", 0.2881, 0.0788, 0.6184], ["O", "4e", 0.3213, 0.655, 0.0193], ["O", "4e", 0.4976, 0.6367, 0.2527]], "relaxed_in": "r²SCAN", "starting_structure": "a measured one from the Crystallography Open Database"}, "values": {"mean_charges_e": {"Na": 0.88, "Gd": 2.2, "B": 2.39, "O": -1.6}, "mean_basin_volumes_Å3": {"Na": 8.5, "Gd": 14.1, "B": 1.8, "O": 16.5}}, "ground_state": {"method": "r²SCAN", "program": "our DFT code", "energy_above_hull_meV_per_atom": 0, "magnetic_order": "ferromagnetic", "kind_of_order_is_decided_in_this_method": false}, "notes_on_the_results": {"notes": ["The remaining notes are on the crystal's structure and ground state.", "The magnetic order is undecided, since the lowest states are too close to rank with confidence."]}, "run_times": {"this_property": ["Our DFT code, r²SCAN single point with Bader charges (48 atoms, 72 k-points, spin-polarised): 2.1 min on 16 vCPUs (AMD EPYC)."]}}